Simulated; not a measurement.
{"formula": "Ac3OsBr3", "space_group": "P2_1/m", "property": "orbital make-up of the electronic states", "method": {"name": "r²SCAN+rVV10, with Löwdin's projections of the states", "program": "our DFT code", "known_error": "In our tests on 61 crystals, our DFT code and VASP agreed within 0.05 eV on a centre and 1 point on a share nine times in ten, but another choice of orbitals often changes a share by 10 to 60% of itself, and typically moves a centre by 0.1 eV, or by 0.3 for an early metal's d and 0.7 for a metal's p."}, "notes": ["Our DFT code projects the states on free atoms' orbitals, made orthogonal by Löwdin's method, and our own script averages over energy, so counts and shares are approximate.", "A shell's centre is the mean energy of the middle 80% of its filled states, over all its element's atoms, and its marks are the means around their 10% and 90% points. Its count includes its share of the bonds, so a formally empty shell has one too.", "Energies are from the Fermi level, and states are counted down to −12 eV, or −17 for Ac 6d and Br 4p. A shell may have gaps between its marks, so its centre is a mean and needn't be a level. Weight in a distant band can pull a mark far out, and the centre too.", "Densities of states are of both spins, and are converged to about 5%, except beside narrow peaks and in dips. Those at the Fermi level are averaged over about 0.1 eV, so beside a steep edge they take in its tail.", "The rest of the states lies in shells that aren't named, such as most elements' outer s, or in no orbital, as between the atoms. Most metals' empty p shells aren't projected on, so their neighbours' counts and shares take in part of that weight.", "The d shell of Ac is wide enough to take in part of the neighbours' states, so its weight in the filled states and at the Fermi level can be too high.", "The f shell of Ac is empty in the free atom, so its count is mixed in from other states, and its weight in the filled states and at the Fermi level depends much on the projection.", "These states are calculated without spin–orbit coupling, which would split Br 4p and Os 5d."], "caution": "The crystal's structure or ground state is in some doubt; see the notes after the results.", "values": {"filled_shells": {"Ac 6d": {"electrons_per_atom": 1.9, "centre_eV": -2.84, "lower_mark_eV": -6.3, "upper_mark_eV": -0.5}, "Ac 5f": {"electrons_per_atom": 0.3, "centre_eV": -3.02, "lower_mark_eV": -5.7, "upper_mark_eV": -1.0}, "Os 5d": {"electrons_per_atom": 7.0, "centre_eV": -1.92, "lower_mark_eV": -2.7, "upper_mark_eV": -1.4}, "Br 4p": {"electrons_per_atom": 5.3, "centre_eV": -5.49, "lower_mark_eV": -6.1, "upper_mark_eV": -4.9}}, "states_at_the_fermi_level_per_eV_per_atom": 0.054, "mean_states_per_eV_per_atom_in_ranges_from_the_fermi_level": {"−1.5 to 0 eV": 0.29, "−0.3 to 0 eV": 0.15, "0 to 0.3 eV": 0.28, "0 to 1.5 eV": 0.53}, "shares_at_the_fermi_level_percent": {"Ac 6d": 67, "Ac 5f": 7, "Os 5d": 4, "Br 4p": 4, "the rest": 18}, "states_at_the_fermi_level_per_eV_per_atom_of_its_element": {"Ac 6d": 0.084, "Ac 5f": 0.009, "Os 5d": 0.016, "Br 4p": 0.005}}, "structure": {"cell": {"a": 9.295, "b": 4.439, "c": 12.544, "beta": 96.89}, "sites": [["Ac", "2e", 0.0936, 0.25, 0.3912], ["Ac", "2e", 0.1412, 0.25, 0.8525], ["Ac", "2e", 0.6612, 0.25, 0.3681], ["Os", "2e", 0.1262, 0.25, 0.6321], ["Br", "2e", 0.1039, 0.25, 0.1184], ["Br", "2e", 0.6165, 0.25, 0.6262], ["Br", "2e", 0.6176, 0.25, 0.1097]], "relaxed_in": "r²SCAN+rVV10", "starting_structure": "a calculated one from the Alexandria database"}, "ground_state": {"method": "r²SCAN+rVV10", "program": "our DFT code", "energy_above_hull_meV_per_atom": 7, "magnetic_order": "none"}, "notes_on_the_results": {"notes": ["Within 1.5 eV of the Fermi level the density of states, per eV and atom and averaged over about 0.1 eV, is highest (1.01) at the lower end of that range. Within 1.5 eV of the Fermi level it is lowest (0.042) at −0.05 eV.", "The remaining notes are on the crystal's structure and ground state.", "Another structure of this formula, one built by analogy with a form of Pr₃OsBr₃, in space group I4_132, lies 5 meV per atom below the crystal.", "The ground state's bands, in r²SCAN+rVV10, touch or overlap only slightly, and that functional can close a real gap."]}, "run_times": {"this_property": ["Our DFT code, r²SCAN+rVV10 single point with density of states (14 atoms, 84 k-points, 630-point k-mesh for the density of states): 3.1 min on 16 vCPUs (Intel Xeon)."]}}